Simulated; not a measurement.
{"formula": "BaCa2As2", "space_group": "P-3m1", "property": "relaxed structure and formation energy", "method": {"name": "r²SCAN+rVV10", "program": "dft", "known_error": "On compounds with a large volume per atom in our tests, it missed measured formation enthalpies by 0.06 eV per atom and volumes by 1.7% on average. Its competing phases and elements may have used any of our builds. Put on one zero, their energies agreed within 0.13 meV per atom in nine of ten, but about one magnetic run in fifty ended in another state."}, "notes": ["A learned potential took the relaxation's first steps, and DFT finished it. No distortion of lower symmetry was looked for, except any that an order of spins or orbitals brings, so the crystal may be unstable against one.", "The hull is built from a list of measured and predicted phases of these elements, in the same method. Most of those were relaxed by a learned potential and then loosely by DFT, which in a few left the potential's cell as it was.", "The formation energy is relative to bcc Ba, fcc Ca and grey As.", "Our list of phases has no other structure of this formula, so none was compared.", "The gap in r²SCAN+rVV10 is typically 20 to 30% too narrow, by our tests."], "structure": {"cell": {"a": 4.859, "c": 7.948}, "sites": [["Ba", "1a", 0, 0, 0], ["Ca", "2d", "1/3", "2/3", 0.3622], ["As", "2d", "1/3", "2/3", 0.7442]], "relaxed_in": "r²SCAN+rVV10", "before_relaxation": {"source": "a calculated one, made by putting other elements into a structure from the Materials Project or the Crystallography Open Database and relaxing it with the learned potential PET-OMat", "space_group": "P-3m1", "cell": {"a": 4.914, "c": 8.047}, "sites": [["Ba", "1a", 0, 0, 0], ["Ca", "2d", "1/3", "2/3", 0.3629], ["As", "2d", "1/3", "2/3", 0.7431]]}}, "values": {"formation_energy_eV_per_atom": -1.415, "energy_above_hull_meV_per_atom": 0, "cohesive_energy_eV_per_atom": 3.97, "band_gap_eV": 1.71, "gap_is_direct": false, "least_direct_gap_eV": 1.8, "density_g_per_cm3": 3.75, "volume_Å3_per_atom": 32.5, "magnetic_order": "none", "dimensions_of_bonding": 3, "is_polar": false, "nearest_neighbours_Å": {"Ca–As": 2.93, "Ba–As": 3.46}, "neighbours": {"Ba": "6 As at 3.46 Å [BaAs₆ octahedron]", "Ca": "4 As (3 at 2.93 and 1 at 3.04 Å) [CaAs₄ tetrahedron]", "As": "4 Ca (3 at 2.93 and 1 at 3.04 Å) and 3 Ba at 3.46 Å"}, "shortest_distances_of_other_pairs_Å": {"Ca–Ca": 3.56}, "lowest_mixture_of_other_formulas": [{"formula": "Ca3As2", "space_group": "Pnma", "share_of_atoms": 0.5, "formation_energy_eV_per_atom": -1.382, "structure_is_from": "our own calculations"}, {"formula": "Ba2CaAs2", "space_group": "P2_1/c", "share_of_atoms": 0.5, "formation_energy_eV_per_atom": -1.379, "structure_is_from": "Alexandria"}], "energy_above_that_mixture_meV_per_atom": -34}, "notes_on_the_results": {"notes": ["Through its 6 As, Ba shares edges with 6 Ba and 6 Ca, and corners with 12 Ca. Through its 4 As, Ca shares edges with 3 Ba and 3 Ca, and corners with 6 Ba and 6 Ca (Ca–As–Ca 112°).", "The relaxed crystal is itself among the listed phases, one built by analogy with a form of BaMg₂As₂.", "No moments survive from a start with parallel spins.", "The band gap is indirect, from Γ to M. The least direct gap lies at M."]}, "run_times": {"relaxation_and_ground_state": ["The learned potential PET-MAD, first guess at the structure, which DFT may not use (5 atoms): 10 s on 4 vCPUs (Intel Xeon).", "r²SCAN+rVV10 single point, 2 runs (5 atoms): 5 s (75 k-points, spin-polarised) and 5 s (288 k-points) on 4 vCPUs (AMD EPYC).", "r²SCAN+rVV10 relaxation (5 atoms, 75 k-points, 5 steps): 8 s on 4 vCPUs (AMD EPYC).", "r²SCAN+rVV10 single point with band energies, 2 runs (5 atoms, 75 k-points): 5 s (bands at 40 k-points) and 10 s (bands at 68 k-points) on 4 vCPUs (AMD EPYC).", "Together these used 2.9 vCPU-minutes."]}}